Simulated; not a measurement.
{"material": "P6₃/mmc Sr(0001) on Pm-3m TiIr₃(110)", "family": "joints between two conductors", "design": {"substrate": "TiIr3", "film": "Sr", "fit": 1}, "method": "One abrupt interface between two stoichiometric slabs in vacuum, at 0 K, with the film strained to the substrate. Indices are on the axes of each space group's standard setting. Each crystal was relaxed beforehand in r²SCAN+rVV10 in VASP. The learned potential PET-MAD ranked its faces and endings, and with D3 chose the arrangement, and but for magnetic metals and some other magnets set the film's thinning and inner displacements and each slab's far face, which DFT holds as they are. r²SCAN+rVV10 in our DFT code (PAW, 480 eV, dipole correction) relaxed up to 6 Å on each side of the interface, and the same atoms of each slab alone, for up to three pairs of endings. The values are those of the pair with the highest work of separation less the cost of its two cuts, which is the potential's less what the bare slabs gain in DFT.", "check_against_measurements": {"summary": "The works were compared with published values for 30 pairs. The 6 pairs of solid elements, whose values rest on estimated surface energies, were 0.27 J/m² off (root mean square), but the 24 of a metal on a carbide, nitride or boride, mostly measured as liquid drops and then raised by 28% (the median by which the solid metals' calculated surface energies exceed their liquids' measured surface tensions), were 1.3 J/m² too high on average, and their differences hardly beat predicting none (1.15 against 1.26 J/m²). The work functions of 41 faces, nearly all of elements, were 0.31 eV off, and 0.11 eV too low on average. Works between other compounds, and the distance, are unchecked. About a fifth of the library was added after this comparison: most of its magnets, ordered alloys and semimetals, every crystal of over 24 atoms, and those with Pr, Nd or a noble gas.", "properties": {"work of separation": {"bar": "missed, with an error in a change of 1.18 J/m², against a bar of 0.45 and 1.44 for predicting no change", "least_change_taken_as_resolved": "1.45 J/m²"}, "contact potential": {"bar": "missed, with an error in a change of 0.41 eV, against a bar of 0.30 and 0.82 for predicting no change", "least_change_taken_as_resolved": "0.45 eV"}}}, "warnings": ["Nothing tests how far the two crystals would react in time, or whether this interface could be grown. Other faces, endings or oxygen contents can give very different values."], "substrate": {"formula": "TiIr3", "space_group": "Pm-3m", "lattice_lengths_A": [3.841, 3.841, 3.841], "face": "(110)", "cells_in_the_ending": 1, "outer_planes_before_relaxing": "Ir₂, TiIr at 1.4 Å, Ir₂ at 2.7 Å", "on_the_relaxed_bare_face": "each element's outermost atom lies at a depth of 0.0 Å for Ir and 1.3 Å for Ti", "bare_work_function_eV": 4.76}, "film": {"formula": "Sr", "space_group": "P6_3/mmc", "lattice_lengths_A": [4.275, 4.275, 7.102], "face": "(0001)", "cells_in_the_ending": 1, "outer_planes_before_relaxing": "Sr, Sr at 3.6 Å", "note": "The lattice lengths are the unstrained crystal's, and the bare levels the strained film's.", "bare_work_function_eV": 2.69}, "fit": "5 cells of Sr(0001) on 4 of TiIr₃(110), with [1-100] along [001], in 83.4 Å² and 100 atoms; the film is strained by +3.7% and +1.6% in the plane and −1.1% along its normal", "values": {"work_of_separation_J_per_m2": 2.89, "shortest_distance_across_A": 2.89, "contact_potential_eV": -2.06}, "standard_errors": {}, "definitions": {"work_of_separation_J_per_m2": "The energy to part the interface into two relaxed slabs, with the film still strained.", "shortest_distance_across_A": "The shortest distance between an atom of the substrate and one of the film.", "contact_potential_eV": "The film's work function less the substrate's, on the bare faces that join."}, "search": ["the learned potential PET-MAD, with D3's dispersion, relaxed 32 placings of 2 pairs of endings, and has a work of separation of 2.94 J/m² for this one", "TiIr₃ ends, before relaxing and in one cell of its face, in Ir₂, TiIr at 1.4 Å, Ir₂ at 2.7 Å", "Sr ends, before relaxing and in one cell of its face, in Sr, Sr at 3.6 Å"], "other_endings": ["in the same DFT with TiIr₃ ending in TiIr, Ir₂ at 1.4 Å, TiIr at 2.7 Å, which ranks 0.70 J/m² behind: contact potential −1.64 eV and work of separation 2.18 J/m², with a bare work function of 4.34 eV for TiIr₃ and Sr–Ir nearest across (its joined cell's furthest atom, of Sr, moved 0.59 Å)"], "bonding": "shortest distance across 2.89 Å (Sr–Ir, the film's atom first); contacts within 1.17 times their covalent radii and 0.7 Å of both atoms' shortest: Sr–Ir 25.2 per nm² at 2.89–3.46 Å, Sr–Ti 2.4 per nm² at 3.60–3.61 Å", "structure": {"cell_A": [[-7.682, 0.0, 0.0], [-3.841, -10.863, 0.0], [0.0, 0.0, 38.4]], "symbols": "Ti Ir Ir Ir Ti Ir Ir Ir Ti Ir Ir Ir Ti Ir Ir Ir Ti Ir Ir Ir Ti Ir Ir Ir Ti Ir Ir Ir Ti Ir Ir Ir Ti Ir Ir Ir Ti Ir Ir Ir Ti Ir Ir Ir Ti Ir Ir Ir Ti Ir Ir Ir Ti Ir Ir Ir Ti Ir Ir Ir Ti Ir Ir Ir Ti Ir Ir Ir Ti Ir Ir Ir Ti Ir Ir Ir Ti Ir Ir Ir Sr Sr Sr Sr Sr Sr Sr Sr Sr Sr Sr Sr Sr Sr Sr Sr Sr Sr Sr Sr", "substrate_atoms": 80, "positions_from_the_learned_potential_A": [[-7.68, -2.71, 6.9], [-7.68, -5.43, 6.85], [-5.76, -1.36, 8.03], [-5.76, -4.08, 8.03], [-7.68, -5.43, 9.45], [-7.68, -2.72, 9.42], [-5.76, -4.07, 10.79], [-5.76, -1.36, 10.79], [-7.68, -2.72, 12.15], [-7.68, -5.43, 12.15], [-5.76, -1.36, 13.51], [-5.76, -4.07, 13.51], [-7.68, -5.42, 14.85], [-7.68, -2.71, 14.87], [-5.76, -4.09, 16.2], [-5.74, -1.35, 16.21], [-7.68, -2.69, 17.59], [-7.68, -5.41, 17.56], [-5.65, -1.43, 18.91], [-5.76, -4.0, 18.89], [-3.84, -2.71, 6.9], [-3.84, -5.43, 6.85], [-1.92, -1.36, 8.03], [-1.92, -4.08, 8.03], [-3.84, -5.43, 9.45], [-3.84, -2.72, 9.42], [-1.92, -4.07, 10.79], [-1.92, -1.36, 10.79], [-3.84, -2.72, 12.15], [-3.84, -5.43, 12.15], [-1.92, -1.36, 13.51], [-1.92, -4.07, 13.51], [-3.84, -5.43, 14.9], [-3.84, -2.72, 14.84], [-1.92, -4.09, 16.2], [-1.94, -1.35, 16.21], [-3.84, -2.74, 17.5], [-3.84, -5.45, 17.68], [-2.04, -1.43, 18.91], [-1.93, -4.0, 18.89], [-7.68, -8.15, 6.9], [-3.84, -0.0, 6.85], [-5.76, -6.79, 8.03], [-5.76, -9.51, 8.03], [-7.68, -10.86, 9.45], [-7.68, -8.15, 9.42], [-5.76, -9.5, 10.79], [-5.76, -6.79, 10.79], [-7.68, -8.15, 12.15], [-3.84, 0.0, 12.15], [-5.76, -6.79, 13.51], [-5.76, -9.51, 13.51], [-7.68, -10.85, 14.88], [-7.68, -8.15, 14.86], [-5.74, -9.52, 16.2], [-5.77, -6.78, 16.2], [-7.69, -8.19, 17.55], [-7.68, -10.81, 17.61], [-5.83, -6.87, 18.88], [-5.63, -9.42, 18.9], [-3.84, -8.15, 6.9], [-7.68, -0.0, 6.85], [-9.6, -6.79, 8.03], [-9.6, -9.51, 8.03], [-3.84, -10.86, 9.45], [-3.84, -8.15, 9.42], [-9.6, -9.5, 10.79], [-9.6, -6.79, 10.79], [-3.84, -8.15, 12.15], [0.0, 0.0, 12.15], [-9.6, -6.79, 13.51], [-9.6, -9.51, 13.51], [-7.68, -0.01, 14.87], [-3.84, -8.14, 14.84], [-9.62, -9.52, 16.2], [-9.59, -6.77, 16.2], [-3.84, -8.1, 17.5], [-7.68, -0.05, 17.58], [-9.54, -6.86, 18.88], [-9.74, -9.42, 18.9], [-1.32, -3.04, 31.55], [-7.68, -5.23, 28.14], [-1.36, -3.04, 24.67], [-7.7, -5.3, 20.86], [-5.16, -5.22, 31.55], [-3.84, -7.4, 28.14], [-5.21, -5.22, 24.71], [-3.85, -7.32, 20.99], [-5.16, -9.56, 31.55], [-7.68, -0.88, 28.14], [-5.22, -9.56, 24.67], [-7.69, -0.68, 20.86], [-9.0, -7.39, 31.55], [-7.68, -9.57, 28.14], [-9.05, -7.39, 24.66], [-7.68, -9.85, 20.87], [-5.16, -0.87, 31.55], [-3.84, -3.05, 28.14], [-5.21, -0.86, 24.69], [-3.85, -3.07, 21.07]], "relaxed_positions_A": [[-7.68, -2.71, 6.9], [-7.68, -5.43, 6.85], [-5.76, -1.36, 8.03], [-5.76, -4.08, 8.03], [-7.68, -5.43, 9.45], [-7.68, -2.72, 9.42], [-5.76, -4.07, 10.79], [-5.76, -1.36, 10.79], [-7.68, -2.72, 12.15], [-7.68, -5.43, 12.15], [-5.76, -1.36, 13.51], [-5.76, -4.07, 13.51], [-7.68, -5.43, 14.84], [-7.68, -2.72, 14.86], [-5.75, -4.08, 16.21], [-5.75, -1.35, 16.21], [-7.68, -2.71, 17.52], [-7.68, -5.4, 17.58], [-5.62, -1.43, 18.89], [-5.79, -3.99, 18.88], [-3.84, -2.71, 6.9], [-3.84, -5.43, 6.85], [-1.92, -1.36, 8.03], [-1.92, -4.08, 8.03], [-3.84, -5.43, 9.45], [-3.84, -2.72, 9.42], [-1.92, -4.07, 10.79], [-1.92, -1.36, 10.79], [-3.84, -2.72, 12.15], [-3.84, -5.43, 12.15], [-1.92, -1.36, 13.51], [-1.92, -4.07, 13.51], [-3.84, -5.43, 14.85], [-3.84, -2.71, 14.84], [-1.93, -4.08, 16.2], [-1.94, -1.35, 16.21], [-3.84, -2.74, 17.48], [-3.84, -5.46, 17.68], [-2.05, -1.43, 18.88], [-1.91, -4.0, 18.87], [-7.68, -8.15, 6.9], [-3.84, -0.0, 6.85], [-5.76, -6.79, 8.03], [-5.76, -9.51, 8.03], [-7.68, -10.86, 9.45], [-7.68, -8.15, 9.42], [-5.76, -9.5, 10.79], [-5.76, -6.79, 10.79], [-7.68, -8.15, 12.15], [-3.84, 0.0, 12.15], [-5.76, -6.79, 13.51], [-5.76, -9.51, 13.51], [-7.68, -10.86, 14.85], [-7.68, -8.15, 14.85], [-5.75, -9.52, 16.21], [-5.76, -6.78, 16.21], [-7.68, -8.17, 17.49], [-7.68, -10.78, 17.64], [-5.87, -6.88, 18.87], [-5.58, -9.42, 18.89], [-3.84, -8.15, 6.9], [-7.68, -0.0, 6.85], [-9.6, -6.79, 8.03], [-9.6, -9.51, 8.03], [-3.84, -10.86, 9.45], [-3.84, -8.15, 9.42], [-9.6, -9.5, 10.79], [-9.6, -6.79, 10.79], [-3.84, -8.15, 12.15], [0.0, 0.0, 12.15], [-9.6, -6.79, 13.51], [-9.6, -9.51, 13.51], [-7.68, -0.01, 14.84], [-3.84, -8.15, 14.84], [-9.61, -9.51, 16.21], [-9.61, -6.78, 16.21], [-3.84, -8.11, 17.47], [-7.68, -0.09, 17.61], [-9.48, -6.88, 18.88], [-9.79, -9.42, 18.89], [-1.38, -3.04, 31.58], [-7.74, -5.23, 28.17], [-1.36, -3.04, 24.63], [-7.68, -5.28, 20.92], [-5.22, -5.22, 31.58], [-3.9, -7.4, 28.17], [-5.2, -5.22, 24.69], [-3.84, -7.28, 20.97], [-5.22, -9.56, 31.58], [-7.74, -0.88, 28.17], [-5.22, -9.56, 24.61], [-7.68, -0.68, 20.87], [-9.06, -7.39, 31.58], [-7.74, -9.57, 28.17], [-9.05, -7.4, 24.61], [-7.68, -9.81, 20.84], [-5.22, -0.87, 31.58], [-3.9, -3.05, 28.17], [-5.21, -0.87, 24.66], [-3.85, -3.08, 21.07]], "largest_force_eV_per_A": 0.041}, "run_times": ["structure search with the learned potential PET-MAD and D3 (100 atoms): 184 s on 16 vCPUs (AMD EPYC).", "r²SCAN+rVV10 relaxation of a slab in our DFT code, 4 runs (80 to 100 atoms): 32 to 261 s each on 16 vCPUs (AMD EPYC, Intel Xeon).", "r²SCAN+rVV10 single point of a slab in our DFT code, 2 runs (100 atoms): 169 to 203 s each on 60 vCPUs (AMD EPYC, Intel Xeon).", "r²SCAN+rVV10 single point of a slab in our DFT code, 2 runs (80 atoms): 70 to 163 s each on 16 vCPUs (AMD EPYC).", "r²SCAN+rVV10 relaxation of a slab in our DFT code (20 atoms): 26 s on 16 vCPUs (AMD EPYC).", "r²SCAN+rVV10 single point of a slab in our DFT code (20 atoms): 62 s on 16 vCPUs (AMD EPYC)."]}